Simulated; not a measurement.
{"formula": "LaCu2Ga2", "space_group": "I4/mmm", "property": "electric field gradients and quadrupole couplings", "method": {"name": "r²SCAN", "program": "dft", "known_error": "In our tests on 74 crystals, 83 quadrupole couplings of various elements lay typically 10% from the measured ones, and within 25% four times in five, though small ones can be far off."}, "notes": ["The gradients are for atoms at rest. Vzz is the tensor's principal value of largest size. A coupling is the size of eQVzz/h, for the isotope's tabulated quadrupole moment Q (Stone, IAEA, INDC(NDS)-0833, 2021)."], "caution": "Some of these results are doubtful; see the notes after them.", "structure": {"cell": {"a": 4.34, "c": 9.771}, "sites": [["La", "2a", 0, 0, 0], ["Cu", "4d", 0, 0.5, 0.25], ["Ga", "4e", 0, 0, 0.3703]], "relaxed_in": "r²SCAN", "starting_structure": "a calculated one from the Alexandria database"}, "values": {"sites": {"La": {"Vzz_1e21_V_per_m2": 3.72, "asymmetry": 0.0, "isotope": "139La", "quadrupole_coupling_size_MHz": 18.5, "highest_NQR_line_MHz": 3.97}, "Cu": {"Vzz_1e21_V_per_m2": 0.49, "asymmetry": 0.0, "Vzz_axis": "along c", "isotope": "63Cu", "quadrupole_coupling_size_MHz": 2.62, "highest_NQR_line_MHz": 1.31}, "Ga": {"Vzz_1e21_V_per_m2": 2.98, "asymmetry": 0.0, "isotope": "69Ga", "quadrupole_coupling_size_MHz": 12.3, "highest_NQR_line_MHz": 6.16}}}, "ground_state": {"method": "r²SCAN", "program": "dft", "energy_above_hull_meV_per_atom": 15, "magnetic_order": "none"}, "notes_on_the_results": {"notes": ["By Löwdin's projections, Cu's d orbitals hold 9.70 electrons, and dxy + dx²−y² − (dxz + dyz)/2 − dz² is 0.00, with z along the axis of Vzz. These counts move charge from anions to cations, so they compare only between sites with like neighbours, and to about 0.03 electron. A positive imbalance makes Vzz more positive, but uneven p orbitals, which aren't counted, often outweigh it.", "At La and Ga, a coarser mesh of k-points may change the gradient by up to a quarter, or by 0.04 × 10²¹ V/m² where it is small."]}, "run_times": {"this_property": ["r²SCAN single point with electric field gradients, 2 runs (5 atoms): 24 s (2,025 k-points) and 42 s (4,500 k-points) on 4 vCPUs (AMD EPYC).", "r²SCAN single point (5 atoms, 972 k-points): 18 s on 4 vCPUs (AMD EPYC).", "Together these used 5.6 vCPU-minutes."]}}